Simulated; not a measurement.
{"material": "amorphous Si₅₃Mg₃₁Sr₁₆ oxide", "family": "silicate glasses and oxynitrides", "design": {"base": "Si", "second": "Sr", "second_percent": 16, "third": "Mg", "third_percent": 31, "fourth": null, "fourth_percent": 0, "nitrogen": 0}, "nominal_atomic_percent": {"Mg": 12.25, "O": 60.47, "Si": 20.95, "Sr": 6.32}, "method": "The learned potential PET-MAD-S 1.6 cooled 6 melts of about 100 atoms (starting temperature 3700 to 4400 K) at 82 to 97 K/ps, with its pressure corrected to DFT's, to 45% of their starting temperature, and then to 300 K in a few ps. r²SCAN+rVV10 then relaxed each glass's atoms and volume at 0 K. Springs kept the hot anions from pairing. So fast a quench leaves more disorder than a real glass has, and the composition may really crystallise or unmix. VASP then calculated the cells in r²SCAN+rVV10 at one k-point, without spin. A learned potential proposes how the ions follow a strain or a field, and directions in which it slides are pinned. That can leave one cell's modulus a fifth too high. The moduli are Voigt's averages, an upper bound. Neighbours are counted within 1.32 times the cation's usual distance to its three nearest anions, and their means are over the cations. The mean bond length averages each kind of bond's median. The formation energy is from the elements' crystals and molecules, with no correction. The electrons' responses are plain r²SCAN's. The spectrum is of independent electrons on a finer mesh, with the empty bands raised by HSE06's shift. Tauc's line is fitted where α is 30,000 to 200,000 per cm, and no gap is given where it ends well below the cells' lowest transitions. The index is at 633 nm, from ε∞ in a finite field, with that spectrum's dispersion.", "check_against_measurements": {"summary": "Against measurements on dense films and bulk glasses of oxides and oxynitrides, this method's mean error, and its root-mean-square error in a change, were: density 1% low and 5% (45 cases); Young's modulus 18% low and 21% (29 cases); index 1% high and 3% (34 cases); dielectric constant κ 3% low and 37% (76 cases); Tauc gap 13% low and 23% (31 cases, and 1 with no value). Over amorphous materials of all sorts, they were 1% high and 2% for 50 bond lengths, and 1% high and 13% for 53 coordination numbers. No formation energy or thermal conductivity was compared.", "properties": {"density": {"bar": "met", "least_change_taken_as_resolved": "12%"}, "Young's modulus": {"bar": "missed, with an error in a change of 21% (23% among films), against a bar of 11% and 64% for predicting no change", "least_change_taken_as_resolved": "26%"}, "refractive index": {"bar": "missed, with an error in a change of 4.1% among films, against a bar of 3.5% and 19% for predicting no change", "least_change_taken_as_resolved": "7%"}, "dielectric constant κ": {"bar": "missed, with an error in a change of 37% (45% among films), against a bar of 15% and 90% for predicting no change", "least_change_taken_as_resolved": "45%"}, "Tauc gap": {"bar": "missed, with an error in a change of 23%, against a bar of 9% and 39% for predicting no change", "least_change_taken_as_resolved": "26%"}, "mean bond length": {"bar": "missed, with an error in a change of 2.7% among films, against a bar of 2% and 22% for predicting no change", "least_change_taken_as_resolved": "4%"}, "mean coordination number": {"bar": "missed, with an error in a change of 13% (15% among films), against a bar of 10% and 69% for predicting no change", "least_change_taken_as_resolved": "17%"}}}, "density_g_per_cm3": {"mean": 3.025, "standard_error": 0.038, "cells": 6}, "youngs_modulus_gpa": {"mean": 78.089, "standard_error": 1.801, "cells": 6}, "refractive_index": {"mean": 1.594, "standard_error": 0.009, "cells": 4}, "static_dielectric_constant": {"mean": 7.139, "standard_error": 0.398, "cells": 4}, "tauc_gap_ev": {"mean": 6.043, "standard_error": 0.073, "cells": 4}, "mean_coordination": {"mean": 4.714, "standard_error": 0.037, "cells": 6}, "mean_bond_length_angstrom": {"mean": 1.981, "standard_error": 0.01, "cells": 6}, "formation_energy_ev_per_atom": {"mean": -3.063, "standard_error": 0.007, "cells": 6}, "neighbours": {"Mg": {"O": {"number": 4.703, "median_distance_angstrom": 2.01}}, "O": {"Mg": {"number": 0.956, "median_distance_angstrom": 2.01}, "Si": {"number": 1.385, "median_distance_angstrom": 1.628}, "Sr": {"number": 0.742, "median_distance_angstrom": 2.603}}, "Si": {"O": {"number": 4.0, "median_distance_angstrom": 1.628}}, "Sr": {"O": {"number": 7.105, "median_distance_angstrom": 2.603}}}, "spectrum": {"note": "Near and below the gap it includes the defect states that so fast a quench leaves.", "photon_energy_ev": [5.0, 5.5, 6.0, 6.5, 7.0, 7.5, 8.0, 8.5, 9.0], "epsilon_2": [0.0, 0.002, 0.021, 0.075, 0.187, 0.329, 0.527, 0.796, 1.146]}, "notes_on_the_results": {"remarks": ["HSE06's highest filled and lowest empty levels at Γ, which may be a defect's, lie 5.74, 5.63, 5.30, 5.60 eV apart in the cells. It puts the six levels on each side of the gap 1.13 eV further apart, on average, than r²SCAN does.", "Tauc's line is fitted to the cells' mean r²SCAN spectrum of independent electrons, raised by that much, where α is 30,000 to 200,000 cm⁻¹. α first reaches 10,000 cm⁻¹ at 6.30 eV and 100,000 cm⁻¹ at 7.85 eV.", "The cells' own indices are 1.578, 1.618, 1.599, 1.580, and those cells' mean density is 3.025 g/cm³."]}, "run_times": ["melt and quench on the learned potential PET-MAD-S 1.6, 6 runs (99 to 101 atoms): 6,225 to 6,498 s each on 4 vCPUs (AMD EPYC).", "r²SCAN+rVV10 relaxation in VASP, 6 runs (99 to 101 atoms): 276 to 686 s each on 16 vCPUs (Intel Xeon).", "r²SCAN response to a field in VASP, 4 runs (99 to 101 atoms): 688 to 1,376 s each on 16 vCPUs (AMD EPYC, Intel Xeon).", "r²SCAN+rVV10 force constants in VASP, 4 runs (99 to 101 atoms): 423 to 698 s each on 16 vCPUs (AMD EPYC, Intel Xeon).", "r²SCAN+rVV10 elastic constants in VASP, 6 runs (99 to 101 atoms): 650 to 859 s each on 16 vCPUs (AMD EPYC, Intel Xeon).", "HSE06 levels in VASP, 4 runs (99 to 101 atoms): 93 to 112 s each on 16 vCPUs (Intel Xeon).", "r²SCAN optical spectrum in VASP, 4 runs (99 to 101 atoms): 392 to 1,141 s each on 16 vCPUs (AMD EPYC, Intel Xeon)."]}